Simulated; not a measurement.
{"material": "amorphous B₀.₅Ga₀.₅O₁.₀₉N₀.₂₇ on 4H-SiC", "family": "amorphous insulators on GaN and silicon carbide", "design": {"channel": "4H-SiC", "host": "Ga", "guest": "B", "share": 0.5, "nitrogen": 0.2}, "what": "one periodic stack of amorphous B₀.₅Ga₀.₅O₁.₀₉N₀.₂₇ and 4H-SiC(0001), with two interfaces", "formula": "Ga26B26C120H24N16O66Si120", "method": "Quenched from the melt with the learned potential PET-MAD, and partly relaxed in r²SCAN with the channel's inner planes held. The barriers use this stack's line-up, HSE06 edges for the channel, and dielectric-dependent PBE0 edges for the vibrating glass. The channel is two mirrored halves, whose backs are capped with hydrogen and face each other across a gap.", "check_against_measurements": {"summary": "Barriers for holes were compared with 18 photoemission values from three groups, mostly of simple oxides on GaN. A change of insulator within one group's values was 0.63 eV off, against 1.03 eV for predicting no change, but among the metal oxides alone it was hardly better than predicting no change. Barriers for electrons failed the same check (1.6 eV off, no better than no change), and oxynitrides, the interface's own dipole and the other properties are unchecked.", "properties": {"barrier for holes": {"bar": "missed, with an error in a change of 0.63 eV, where 0.5 was allowed and predicting no change gives 1.03", "least_change_taken_as_resolved": "0.65 eV"}}, "failed": {"barrier for electrons": "an error in a change of 1.63 eV, against a bar of 0.50 and 1.60 for predicting no change"}}, "known_limit": "Against 12 measured cases on GaN and SiC, ten of this method's conduction edges were within about 0.8 eV, as often high as low. MgO's was about 3 eV too low, and that of an oxide of Al and Ti 1.5 eV too high. So a change in the barrier for electrons between insulators was no better than predicting none.", "caveats": ["By our own rule, a cell is partly crystallised if its cations' strongest Bragg peak is over half a perfect crystal's. Glassy ones have 0.15 to 0.4 of it, and some lie between.", "The hybrid's gaps of these glasses can miss those of real films by about 2 eV either way. Silica's is 9.9 eV against a measured 8.9 (Afanas'ev and Stesmans, 2000), and MgO's barriers on GaN are 2.3 eV for holes and 0.1 for electrons, against a measured 1.2 and 2.8 (Supardan and colleagues, 2019)."], "quench_ps": 13.8, "partly_crystallised": false, "strongest_bragg_peak_of_the_cations": 0.205, "barriers_ev": {"electrons": 0.935, "holes": 1.52}, "r2scan_gap_at_one_k_point_ev": 1.397, "largest_force_left_ev_angstrom": 0.067, "structure_from_learned_potential": {"lattice_angstrom": [[9.228, 5.328, 0.0], [-9.228, 5.328, 0.0], [0.0, 0.0, 45.943]], "sites_fractional": [["Si", 0.0043, 0.516, 0.5971], ["Si", 0.1702, 0.8366, 0.5947], ["Si", 0.0036, 0.0055, 0.5967], ["Si", 0.1665, 0.3381, 0.5958], ["Si", 0.3352, 0.6693, 0.5971], ["Si", 0.3363, 0.1743, 0.5958], ["Si", 0.4977, 0.4932, 0.598], ["Si", 0.6643, 0.8337, 0.5987], ["Si", 0.5033, 0.0027, 0.5968], ["Si", 0.6695, 0.3353, 0.5968], ["Si", 0.8299, 0.6689, 0.5976], ["Si", 0.8359, 0.1698, 0.5977], ["C", 0.1716, 0.6718, 0.5818], ["C", 0.3356, 0.0044, 0.5832], ["C", 0.1673, 0.1708, 0.5824], ["C", 0.3359, 0.5026, 0.5835], ["C", 0.5013, 0.8359, 0.5832], ["C", 0.5037, 0.3354, 0.5819], ["C", 0.6631, 0.6664, 0.5844], ["C", 0.8339, 0.0007, 0.5841], ["C", 0.6687, 0.168, 0.5829], ["C", 0.8338, 0.505, 0.5834], ["C", 0.0003, 0.8352, 0.5838], ["C", 0.9998, 0.3413, 0.5841], ["Si", 0.1677, 0.6672, 0.5413], ["Si", 0.3341, 0.0008, 0.5417], ["Si", 0.1666, 0.1674, 0.5416], ["Si", 0.3343, 0.5006, 0.5421], ["Si", 0.5004, 0.8339, 0.5421], ["Si", 0.5009, 0.3339, 0.5415], ["Si", 0.6655, 0.6662, 0.5425], ["Si", 0.833, 0.9999, 0.5424], ["Si", 0.6668, 0.1666, 0.5419], ["Si", 0.8332, 0.5008, 0.5421], ["Si", 0.9995, 0.8334, 0.542], ["Si", 0.9995, 0.335, 0.5423], ["C", 0.1667, 0.5, 0.5281], ["C", 0.3333, 0.8333, 0.5281], ["C", 0.1667, 1.0, 0.5281], ["C", 0.3333, 0.3333, 0.5281], ["C", 0.5, 0.6667, 0.5281], ["C", 0.5, 0.1667, 0.5281], ["C", 0.6667, 0.5, 0.5281], ["C", 0.8333, 0.8333, 0.5281], ["C", 0.6667, 1.0, 0.5281], ["C", 0.8333, 0.3333, 0.5281], ["C", 0.0, 0.6667, 0.5281], ["C", 0.0, 0.1667, 0.5281], ["Si", 0.1667, 0.5, 0.4869], ["Si", 0.3333, 0.8333, 0.4869], ["Si", 0.1667, 1.0, 0.4869], ["Si", 0.3333, 0.3333, 0.4869], ["Si", 0.5, 0.6667, 0.4869], ["Si", 0.5, 0.1667, 0.4869], ["Si", 0.6667, 0.5, 0.4869], ["Si", 0.8333, 0.8333, 0.4869], ["Si", 0.6667, 1.0, 0.4869], ["Si", 0.8333, 0.3333, 0.4869], ["Si", 0.0, 0.6667, 0.4869], ["Si", 0.0, 0.1667, 0.4869], ["C", 0.1667, 0.6667, 0.4731], ["C", 0.3333, 0.0, 0.4731], ["C", 0.1667, 0.1667, 0.4731], ["C", 0.3333, 0.5, 0.4731], ["C", 0.5, 0.8333, 0.4731], ["C", 0.5, 0.3333, 0.4731], ["C", 0.6667, 0.6667, 0.4731], ["C", 0.8333, 0.0, 0.4731], ["C", 0.6667, 0.1667, 0.4731], ["C", 0.8333, 0.5, 0.4731], ["C", 0.0, 0.8333, 0.4731], ["C", 0.0, 0.3333, 0.4731], ["Si", 0.1667, 0.6667, 0.4321], ["Si", 0.3333, 0.0, 0.4321], ["Si", 0.1667, 0.1667, 0.4321], ["Si", 0.3333, 0.5, 0.4321], ["Si", 0.5, 0.8333, 0.4321], ["Si", 0.5, 0.3333, 0.4321], ["Si", 0.6667, 0.6667, 0.4321], ["Si", 0.8333, 0.0, 0.4321], ["Si", 0.6667, 0.1667, 0.4321], ["Si", 0.8333, 0.5, 0.4321], ["Si", 0.0, 0.8333, 0.4321], ["Si", 0.0, 0.3333, 0.4321], ["C", 1.0, 0.5, 0.4185], ["C", 0.1667, 0.8333, 0.4185], ["C", 0.0, 0.0, 0.4185], ["C", 0.1667, 0.3333, 0.4185], ["C", 0.3333, 0.6667, 0.4185], ["C", 0.3333, 0.1667, 0.4185], ["C", 0.5, 0.5, 0.4185], ["C", 0.6667, 0.8333, 0.4185], ["C", 0.5, 1.0, 0.4185], ["C", 0.6667, 0.3333, 0.4185], ["C", 0.8333, 0.6667, 0.4185], ["C", 0.8333, 0.1667, 0.4185], ["Si", 1.0, 0.5, 0.3773], ["Si", 0.1667, 0.8333, 0.3773], ["Si", 0.0, 0.0, 0.3773], ["Si", 0.1667, 0.3333, 0.3773], ["Si", 0.3333, 0.6667, 0.3773], ["Si", 0.3333, 0.1667, 0.3773], ["Si", 0.5, 0.5, 0.3773], ["Si", 0.6667, 0.8333, 0.3773], ["Si", 0.5, 1.0, 0.3773], ["Si", 0.6667, 0.3333, 0.3773], ["Si", 0.8333, 0.6667, 0.3773], ["Si", 0.8333, 0.1667, 0.3773], ["C", 0.1667, 0.6667, 0.3635], ["C", 0.3333, 0.0, 0.3635], ["C", 0.1667, 0.1667, 0.3635], ["C", 0.3333, 0.5, 0.3635], ["C", 0.5, 0.8333, 0.3635], ["C", 0.5, 0.3333, 0.3635], ["C", 0.6667, 0.6667, 0.3635], ["C", 0.8333, 0.0, 0.3635], ["C", 0.6667, 0.1667, 0.3635], ["C", 0.8333, 0.5, 0.3635], ["C", 0.0, 0.8333, 0.3635], ["C", 0.0, 0.3333, 0.3635], ["H", 0.1667, 0.6667, 0.3403], ["H", 0.3333, 0.0, 0.3403], ["H", 0.1667, 0.1667, 0.3403], ["H", 0.3333, 0.5, 0.3403], ["H", 0.5, 0.8333, 0.3403], ["H", 0.5, 0.3333, 0.3403], ["H", 0.6667, 0.6667, 0.3403], ["H", 0.8333, 0.0, 0.3403], ["H", 0.6667, 0.1667, 0.3403], ["H", 0.8333, 0.5, 0.3403], ["H", 0.0, 0.8333, 0.3403], ["H", 0.0, 0.3333, 0.3403], ["Si", 0.0024, 0.5029, 0.9988], ["Si", 0.1724, 0.8376, 0.9966], ["Si", 0.0011, 0.0062, 0.0001], ["Si", 0.1675, 0.3345, 0.0015], ["Si", 0.3322, 0.6666, 0.9993], ["Si", 0.3339, 0.1704, 0.0012], ["Si", 0.5029, 0.5041, 0.0014], ["Si", 0.666, 0.836, 0.0024], ["Si", 0.5049, 0.0002, 0.0017], ["Si", 0.6654, 0.3374, 0.0009], ["Si", 0.8338, 0.6712, 0.0003], ["Si", 0.8357, 0.1704, 0.0031], ["C", 0.1684, 0.6705, 0.0123], ["C", 0.3369, 0.0021, 0.0129], ["C", 0.1664, 0.1679, 0.0147], ["C", 0.3353, 0.5036, 0.0138], ["C", 0.4972, 0.8321, 0.0144], ["C", 0.5007, 0.3371, 0.0145], ["C", 0.6677, 0.6703, 0.0146], ["C", 0.8341, 0.0018, 0.0147], ["C", 0.6668, 0.1704, 0.0142], ["C", 0.8343, 0.5024, 0.0131], ["C", 0.0046, 0.8383, 0.0117], ["C", 0.0019, 0.3374, 0.0143], ["Si", 0.167, 0.6677, 0.0541], ["Si", 0.3334, 0.9996, 0.0545], ["Si", 0.1663, 0.1665, 0.0552], ["Si", 0.3337, 0.501, 0.055], ["Si", 0.4985, 0.8325, 0.0554], ["Si", 0.5002, 0.3341, 0.0553], ["Si", 0.6668, 0.6671, 0.0554], ["Si", 0.834, 0.0001, 0.0555], ["Si", 0.6662, 0.1676, 0.0554], ["Si", 0.8337, 0.5004, 0.0546], ["Si", 0.0016, 0.8344, 0.054], ["Si", 0.0005, 0.3346, 0.0552], ["C", 0.1667, 0.5, 0.0684], ["C", 0.3333, 0.8333, 0.0684], ["C", 0.1667, 1.0, 0.0684], ["C", 0.3333, 0.3333, 0.0684], ["C", 0.5, 0.6667, 0.0684], ["C", 0.5, 0.1667, 0.0684], ["C", 0.6667, 0.5, 0.0684], ["C", 0.8333, 0.8333, 0.0684], ["C", 0.6667, 1.0, 0.0684], ["C", 0.8333, 0.3333, 0.0684], ["C", 0.0, 0.6667, 0.0684], ["C", 0.0, 0.1667, 0.0684], ["Si", 0.1667, 0.5, 0.1096], ["Si", 0.3333, 0.8333, 0.1096], ["Si", 0.1667, 1.0, 0.1096], ["Si", 0.3333, 0.3333, 0.1096], ["Si", 0.5, 0.6667, 0.1096], ["Si", 0.5, 0.1667, 0.1096], ["Si", 0.6667, 0.5, 0.1096], ["Si", 0.8333, 0.8333, 0.1096], ["Si", 0.6667, 1.0, 0.1096], ["Si", 0.8333, 0.3333, 0.1096], ["Si", 0.0, 0.6667, 0.1096], ["Si", 0.0, 0.1667, 0.1096], ["C", 0.1667, 0.6667, 0.1233], ["C", 0.3333, 0.0, 0.1233], ["C", 0.1667, 0.1667, 0.1233], ["C", 0.3333, 0.5, 0.1233], ["C", 0.5, 0.8333, 0.1233], ["C", 0.5, 0.3333, 0.1233], ["C", 0.6667, 0.6667, 0.1233], ["C", 0.8333, 0.0, 0.1233], ["C", 0.6667, 0.1667, 0.1233], ["C", 0.8333, 0.5, 0.1233], ["C", 0.0, 0.8333, 0.1233], ["C", 0.0, 0.3333, 0.1233], ["Si", 0.1667, 0.6667, 0.1644], ["Si", 0.3333, 0.0, 0.1644], ["Si", 0.1667, 0.1667, 0.1644], ["Si", 0.3333, 0.5, 0.1644], ["Si", 0.5, 0.8333, 0.1644], ["Si", 0.5, 0.3333, 0.1644], ["Si", 0.6667, 0.6667, 0.1644], ["Si", 0.8333, 0.0, 0.1644], ["Si", 0.6667, 0.1667, 0.1644], ["Si", 0.8333, 0.5, 0.1644], ["Si", 0.0, 0.8333, 0.1644], ["Si", 0.0, 0.3333, 0.1644], ["C", 1.0, 0.5, 0.178], ["C", 0.1667, 0.8333, 0.178], ["C", 0.0, 0.0, 0.178], ["C", 0.1667, 0.3333, 0.178], ["C", 0.3333, 0.6667, 0.178], ["C", 0.3333, 0.1667, 0.178], ["C", 0.5, 0.5, 0.178], ["C", 0.6667, 0.8333, 0.178], ["C", 0.5, 1.0, 0.178], ["C", 0.6667, 0.3333, 0.178], ["C", 0.8333, 0.6667, 0.178], ["C", 0.8333, 0.1667, 0.178], ["Si", 1.0, 0.5, 0.2192], ["Si", 0.1667, 0.8333, 0.2192], ["Si", 0.0, 0.0, 0.2192], ["Si", 0.1667, 0.3333, 0.2192], ["Si", 0.3333, 0.6667, 0.2192], ["Si", 0.3333, 0.1667, 0.2192], ["Si", 0.5, 0.5, 0.2192], ["Si", 0.6667, 0.8333, 0.2192], ["Si", 0.5, 1.0, 0.2192], ["Si", 0.6667, 0.3333, 0.2192], ["Si", 0.8333, 0.6667, 0.2192], ["Si", 0.8333, 0.1667, 0.2192], ["C", 0.1667, 0.6667, 0.2329], ["C", 0.3333, 0.0, 0.2329], ["C", 0.1667, 0.1667, 0.2329], ["C", 0.3333, 0.5, 0.2329], ["C", 0.5, 0.8333, 0.2329], ["C", 0.5, 0.3333, 0.2329], ["C", 0.6667, 0.6667, 0.2329], ["C", 0.8333, 0.0, 0.2329], ["C", 0.6667, 0.1667, 0.2329], ["C", 0.8333, 0.5, 0.2329], ["C", 0.0, 0.8333, 0.2329], ["C", 0.0, 0.3333, 0.2329], ["H", 0.1667, 0.6667, 0.2562], ["H", 0.3333, 0.0, 0.2562], ["H", 0.1667, 0.1667, 0.2562], ["H", 0.3333, 0.5, 0.2562], ["H", 0.5, 0.8333, 0.2562], ["H", 0.5, 0.3333, 0.2562], ["H", 0.6667, 0.6667, 0.2562], ["H", 0.8333, 0.0, 0.2562], ["H", 0.6667, 0.1667, 0.2562], ["H", 0.8333, 0.5, 0.2562], ["H", 0.0, 0.8333, 0.2562], ["H", 0.0, 0.3333, 0.2562], ["Ga", 0.2437, 0.8045, 0.7027], ["Ga", 0.0121, 0.9064, 0.7147], ["B", 0.0207, 0.0862, 0.9377], ["O", 0.3046, 0.4163, 0.9113], ["N", 0.5643, 0.9652, 0.8019], ["O", 0.6643, 0.9107, 0.7569], ["O", 0.8744, 0.6277, 0.86], ["O", 0.3598, 0.778, 0.8296], ["O", 0.3151, 0.882, 0.787], ["O", 0.5957, 0.9053, 0.922], ["N", 0.9473, 0.1545, 0.9245], ["N", 0.2004, 0.4245, 0.7358], ["N", 0.8117, 0.4161, 0.7147], ["B", 0.7623, 0.8507, 0.7474], ["B", 0.8957, 0.1732, 0.8117], ["B", 0.2536, 0.5758, 0.7388], ["Ga", 0.1427, 0.8333, 0.7705], ["O", 0.6542, 0.9352, 0.8619], ["O", 0.2325, 0.2146, 0.7222], ["O", 0.8912, 0.2351, 0.7155], ["Ga", 0.503, 0.8161, 0.8877], ["O", 0.9967, 0.648, 0.771], ["Ga", 0.5321, 0.4046, 0.7567], ["Ga", 0.2522, 0.7495, 0.9344], ["Ga", 0.2589, 0.0308, 0.9391], ["O", 0.8166, 0.6709, 0.9656], ["O", 0.4697, 0.6447, 0.8692], ["O", 0.6768, 0.1967, 0.6891], ["B", 0.2317, 0.0885, 0.8035], ["O", 0.4546, 0.0465, 0.8537], ["O", 0.12, 0.0731, 0.9195], ["O", 0.5109, 0.2439, 0.7351], ["O", 0.0661, 0.4188, 0.8433], ["O", 0.1008, 0.7081, 0.6758], ["B", 0.0998, 0.698, 0.6468], ["Ga", 0.4894, 0.8239, 0.6513], ["Ga", 0.6831, 0.178, 0.6495], ["Ga", 0.5213, 0.7874, 0.7252], ["O", 0.0708, 0.186, 0.8785], ["O", 0.0429, 0.255, 0.8061], ["O", 0.8513, 0.5253, 0.9223], ["B", 0.1525, 0.132, 0.8897], ["N", 0.0117, 0.507, 0.962], ["O", 0.6541, 0.8471, 0.9671], ["O", 0.4227, 0.0998, 0.9175], ["O", 0.8327, 0.1681, 0.6331], ["B", 0.7853, 0.2758, 0.8955], ["O", 0.6863, 0.77, 0.7215], ["O", 0.3435, 0.1852, 0.8159], ["O", 0.6919, 0.3101, 0.8841], ["O", 0.8719, 0.709, 0.7193], ["B", 0.7935, 0.7141, 0.6591], ["Ga", 0.7434, 0.8622, 0.8358], ["O", 0.1786, 0.837, 0.6318], ["N", 0.611, 0.7026, 0.8145], ["O", 0.3515, 0.0029, 0.6886], ["N", 0.8203, 0.0217, 0.8009], ["O", 0.4762, 0.3107, 0.6757], ["O", 0.9027, 0.8651, 0.8503], ["N", 0.3491, 0.186, 0.6328], ["O", 0.3357, 0.1767, 0.9663], ["O", 0.6992, 0.6227, 0.6794], ["Ga", 0.4251, 0.633, 0.8284], ["O", 0.8203, 0.6718, 0.6331], ["O", 0.3466, 0.3534, 0.7642], ["N", 0.3132, 0.7785, 0.8964], ["O", 0.3344, 0.6577, 0.9618], ["O", 0.0205, 0.5741, 0.6312], ["Ga", 0.3488, 0.0297, 0.6497], ["Ga", 0.2726, 0.8392, 0.8608], ["Ga", 0.9227, 0.577, 0.7362], ["Ga", 0.0644, 0.3952, 0.7074], ["O", 0.2589, 0.1272, 0.8773], ["O", 0.7762, 0.7698, 0.7726], ["B", 0.1326, 0.3858, 0.821], ["Ga", 0.4143, 0.1957, 0.8536], ["Ga", 0.3288, 0.4776, 0.9475], ["O", 0.5172, 0.3925, 0.8606], ["O", 0.5375, 0.997, 0.9647], ["N", 0.1954, 0.8518, 0.9589], ["B", 0.7185, 0.6524, 0.7101], ["O", 0.8266, 0.1661, 0.968], ["N", 0.1825, 0.9077, 0.7319], ["O", 0.3335, 0.6754, 0.6327], ["O", 0.0193, 0.0208, 0.6322], ["O", 0.1074, 0.8357, 0.8526], ["O", 0.3829, 0.6754, 0.7508], ["B", 0.9961, 0.9797, 0.6601], ["N", 0.8224, 0.2191, 0.8315], ["O", 0.6521, 0.3389, 0.9641], ["B", 0.8483, 0.1807, 0.9396], ["Ga", 0.9483, 0.9747, 0.7821], ["N", 0.1159, 0.9805, 0.7911], ["B", 0.4444, 0.3233, 0.6473], ["B", 0.1451, 0.3625, 0.6581], ["O", 0.7546, 0.2163, 0.9245], ["B", 0.9336, 0.5202, 0.9417], ["N", 0.0848, 0.0506, 0.6851], ["B", 0.1732, 0.1946, 0.6934], ["B", 0.2627, 0.3367, 0.7413], ["B", 0.9585, 0.7732, 0.8538], ["B", 0.9303, 0.3159, 0.8516], ["O", 0.6763, 0.3307, 0.6322], ["Ga", 0.3377, 0.0991, 0.7218], ["O", 0.9109, 0.9642, 0.7421], ["O", 0.6273, 0.5421, 0.9069], ["O", 0.5055, 0.5075, 0.9649], ["Ga", 0.6276, 0.3721, 0.7001], ["O", 0.6168, 0.5187, 0.7239], ["O", 0.0732, 0.4251, 0.6688], ["Ga", 0.7132, 0.4898, 0.8758], ["N", 0.505, 0.0026, 0.6361], ["Ga", 0.6836, 0.5272, 0.9432], ["Ga", 0.6273, 0.0665, 0.8377], ["Ga", 0.4519, 0.483, 0.8865], ["B", 0.6739, 0.9639, 0.7855], ["B", 0.408, 0.8719, 0.804], ["O", 0.1733, 0.3375, 0.9666], ["O", 0.6349, 0.5177, 0.7867], ["O", 0.4869, 0.4559, 0.6334], ["B", 0.5941, 0.9084, 0.9504], ["O", 0.6475, 0.8246, 0.6344], ["N", 0.9097, 0.2852, 0.883], ["B", 0.9784, 0.2099, 0.8949], ["O", 0.8805, 0.8518, 0.6698], ["O", 0.0004, 0.0245, 0.9643], ["O", 0.1631, 0.6198, 0.7248], ["O", 0.4375, 0.8048, 0.6923], ["O", 0.2746, 0.4636, 0.8167], ["Ga", 0.5716, 0.1715, 0.9407], ["B", 0.798, 0.2791, 0.707], ["O", 0.168, 0.34, 0.6307], ["O", 0.2088, 0.3182, 0.6796], ["B", 0.667, 0.656, 0.7911]]}, "structure_after_r2scan": {"lattice_angstrom": [[9.228, 5.328, 0.0], [-9.228, 5.328, 0.0], [0.0, 0.0, 45.943]], "sites_fractional": [["Si", 0.0014, 0.5108, 0.5964], ["Si", 0.1663, 0.8315, 0.5944], ["Si", 0.9996, 0.0, 0.5966], ["Si", 0.1643, 0.3339, 0.5955], ["Si", 0.3324, 0.6653, 0.5966], ["Si", 0.3331, 0.169, 0.5954], ["Si", 0.4945, 0.4884, 0.5977], ["Si", 0.6613, 0.8295, 0.5981], ["Si", 0.4995, 0.9976, 0.5963], ["Si", 0.6669, 0.331, 0.5964], ["Si", 0.8261, 0.6631, 0.5971], ["Si", 0.8333, 0.1659, 0.5971], ["C", 0.169, 0.6679, 0.5815], ["C", 0.3322, 0.9996, 0.5829], ["C", 0.1641, 0.1663, 0.5824], ["C", 0.3333, 0.4988, 0.5833], ["C", 0.4987, 0.8321, 0.5827], ["C", 0.5011, 0.3313, 0.5817], ["C", 0.6605, 0.6624, 0.5841], ["C", 0.8317, 0.9972, 0.5839], ["C", 0.666, 0.164, 0.5826], ["C", 0.8312, 0.5006, 0.5829], ["C", 0.9971, 0.8308, 0.5837], ["C", 0.9982, 0.3374, 0.5838], ["Si", 0.1674, 0.6667, 0.5412], ["Si", 0.3335, 0.0, 0.5416], ["Si", 0.1661, 0.1666, 0.5416], ["Si", 0.334, 0.5001, 0.5421], ["Si", 0.5, 0.8332, 0.5419], ["Si", 0.5005, 0.3334, 0.5415], ["Si", 0.6649, 0.6654, 0.5425], ["Si", 0.8327, 0.9992, 0.5423], ["Si", 0.6663, 0.1659, 0.5418], ["Si", 0.8326, 0.5, 0.5419], ["Si", 0.999, 0.8326, 0.542], ["Si", 0.9993, 0.3344, 0.5422], ["C", 0.1667, 0.5, 0.5281], ["C", 0.3333, 0.8333, 0.5281], ["C", 0.1667, 1.0, 0.5281], ["C", 0.3333, 0.3333, 0.5281], ["C", 0.5, 0.6667, 0.5281], ["C", 0.5, 0.1667, 0.5281], ["C", 0.6667, 0.5, 0.5281], ["C", 0.8333, 0.8333, 0.5281], ["C", 0.6667, 1.0, 0.5281], ["C", 0.8333, 0.3333, 0.5281], ["C", 0.0, 0.6667, 0.5281], ["C", 0.0, 0.1667, 0.5281], ["Si", 0.1667, 0.5, 0.4869], ["Si", 0.3333, 0.8333, 0.4869], ["Si", 0.1667, 1.0, 0.4869], ["Si", 0.3333, 0.3333, 0.4869], ["Si", 0.5, 0.6667, 0.4869], ["Si", 0.5, 0.1667, 0.4869], ["Si", 0.6667, 0.5, 0.4869], ["Si", 0.8333, 0.8333, 0.4869], ["Si", 0.6667, 1.0, 0.4869], ["Si", 0.8333, 0.3333, 0.4869], ["Si", 0.0, 0.6667, 0.4869], ["Si", 0.0, 0.1667, 0.4869], ["C", 0.1667, 0.6667, 0.4731], ["C", 0.3333, 0.0, 0.4731], ["C", 0.1667, 0.1667, 0.4731], ["C", 0.3333, 0.5, 0.4731], ["C", 0.5, 0.8333, 0.4731], ["C", 0.5, 0.3333, 0.4731], ["C", 0.6667, 0.6667, 0.4731], ["C", 0.8333, 0.0, 0.4731], ["C", 0.6667, 0.1667, 0.4731], ["C", 0.8333, 0.5, 0.4731], ["C", 0.0, 0.8333, 0.4731], ["C", 0.0, 0.3333, 0.4731], ["Si", 0.1667, 0.6667, 0.4321], ["Si", 0.3333, 0.0, 0.4321], ["Si", 0.1667, 0.1667, 0.4321], ["Si", 0.3333, 0.5, 0.4321], ["Si", 0.5, 0.8333, 0.4321], ["Si", 0.5, 0.3333, 0.4321], ["Si", 0.6667, 0.6667, 0.4321], ["Si", 0.8333, 0.0, 0.4321], ["Si", 0.6667, 0.1667, 0.4321], ["Si", 0.8333, 0.5, 0.4321], ["Si", 0.0, 0.8333, 0.4321], ["Si", 0.0, 0.3333, 0.4321], ["C", 1.0, 0.5, 0.4185], ["C", 0.1667, 0.8333, 0.4185], ["C", 0.0, 0.0, 0.4185], ["C", 0.1667, 0.3333, 0.4185], ["C", 0.3333, 0.6667, 0.4185], ["C", 0.3333, 0.1667, 0.4185], ["C", 0.5, 0.5, 0.4185], ["C", 0.6667, 0.8333, 0.4185], ["C", 0.5, 1.0, 0.4185], ["C", 0.6667, 0.3333, 0.4185], ["C", 0.8333, 0.6667, 0.4185], ["C", 0.8333, 0.1667, 0.4185], ["Si", 1.0, 0.5, 0.3773], ["Si", 0.1667, 0.8333, 0.3773], ["Si", 0.0, 0.0, 0.3773], ["Si", 0.1667, 0.3333, 0.3773], ["Si", 0.3333, 0.6667, 0.3773], ["Si", 0.3333, 0.1667, 0.3773], ["Si", 0.5, 0.5, 0.3773], ["Si", 0.6667, 0.8333, 0.3773], ["Si", 0.5, 1.0, 0.3773], ["Si", 0.6667, 0.3333, 0.3773], ["Si", 0.8333, 0.6667, 0.3773], ["Si", 0.8333, 0.1667, 0.3773], ["C", 0.1667, 0.6667, 0.3635], ["C", 0.3333, 0.0, 0.3635], ["C", 0.1667, 0.1667, 0.3635], ["C", 0.3333, 0.5, 0.3635], ["C", 0.5, 0.8333, 0.3635], ["C", 0.5, 0.3333, 0.3635], ["C", 0.6667, 0.6667, 0.3635], ["C", 0.8333, 0.0, 0.3635], ["C", 0.6667, 0.1667, 0.3635], ["C", 0.8333, 0.5, 0.3635], ["C", 0.0, 0.8333, 0.3635], ["C", 0.0, 0.3333, 0.3635], ["H", 0.1667, 0.6667, 0.3403], ["H", 0.3333, 0.0, 0.3403], ["H", 0.1667, 0.1667, 0.3403], ["H", 0.3333, 0.5, 0.3403], ["H", 0.5, 0.8333, 0.3403], ["H", 0.5, 0.3333, 0.3403], ["H", 0.6667, 0.6667, 0.3403], ["H", 0.8333, 0.0, 0.3403], ["H", 0.6667, 0.1667, 0.3403], ["H", 0.8333, 0.5, 0.3403], ["H", 0.0, 0.8333, 0.3403], ["H", 0.0, 0.3333, 0.3403], ["Si", 0.0038, 0.5021, 0.998], ["Si", 0.1727, 0.8351, 0.9962], ["Si", 0.0008, 0.0028, 0.0001], ["Si", 0.1663, 0.3312, 0.0012], ["Si", 0.3327, 0.6631, 0.9992], ["Si", 0.3336, 0.168, 0.0006], ["Si", 0.5026, 0.5011, 0.001], ["Si", 0.6664, 0.834, 0.0019], ["Si", 0.5048, 0.9978, 0.0015], ["Si", 0.6652, 0.3339, 0.0006], ["Si", 0.8331, 0.6681, 0.9994], ["Si", 0.8362, 0.1682, 0.0028], ["C", 0.1691, 0.6682, 0.0121], ["C", 0.337, 0.0004, 0.0127], ["C", 0.1664, 0.1655, 0.0145], ["C", 0.3351, 0.5002, 0.0137], ["C", 0.4975, 0.8298, 0.0142], ["C", 0.5008, 0.3345, 0.0142], ["C", 0.6678, 0.6682, 0.0141], ["C", 0.8341, 0.9999, 0.0146], ["C", 0.6674, 0.1679, 0.014], ["C", 0.8347, 0.5003, 0.0126], ["C", 0.0037, 0.835, 0.0115], ["C", 0.0017, 0.3359, 0.014], ["Si", 0.1671, 0.6673, 0.054], ["Si", 0.3335, 0.9994, 0.0544], ["Si", 0.1663, 0.1661, 0.0551], ["Si", 0.3337, 0.5004, 0.0549], ["Si", 0.4984, 0.832, 0.0552], ["Si", 0.5001, 0.3336, 0.0551], ["Si", 0.6668, 0.6668, 0.0551], ["Si", 0.8339, 0.9997, 0.0554], ["Si", 0.6663, 0.1673, 0.0553], ["Si", 0.8338, 0.4999, 0.0543], ["Si", 0.0012, 0.8336, 0.0538], ["Si", 0.0004, 0.3344, 0.055], ["C", 0.1667, 0.5, 0.0684], ["C", 0.3333, 0.8333, 0.0684], ["C", 0.1667, 1.0, 0.0684], ["C", 0.3333, 0.3333, 0.0684], ["C", 0.5, 0.6667, 0.0684], ["C", 0.5, 0.1667, 0.0684], ["C", 0.6667, 0.5, 0.0684], ["C", 0.8333, 0.8333, 0.0684], ["C", 0.6667, 1.0, 0.0684], ["C", 0.8333, 0.3333, 0.0684], ["C", 0.0, 0.6667, 0.0684], ["C", 0.0, 0.1667, 0.0684], ["Si", 0.1667, 0.5, 0.1096], ["Si", 0.3333, 0.8333, 0.1096], ["Si", 0.1667, 1.0, 0.1096], ["Si", 0.3333, 0.3333, 0.1096], ["Si", 0.5, 0.6667, 0.1096], ["Si", 0.5, 0.1667, 0.1096], ["Si", 0.6667, 0.5, 0.1096], ["Si", 0.8333, 0.8333, 0.1096], ["Si", 0.6667, 1.0, 0.1096], ["Si", 0.8333, 0.3333, 0.1096], ["Si", 0.0, 0.6667, 0.1096], ["Si", 0.0, 0.1667, 0.1096], ["C", 0.1667, 0.6667, 0.1233], ["C", 0.3333, 0.0, 0.1233], ["C", 0.1667, 0.1667, 0.1233], ["C", 0.3333, 0.5, 0.1233], ["C", 0.5, 0.8333, 0.1233], ["C", 0.5, 0.3333, 0.1233], ["C", 0.6667, 0.6667, 0.1233], ["C", 0.8333, 0.0, 0.1233], ["C", 0.6667, 0.1667, 0.1233], ["C", 0.8333, 0.5, 0.1233], ["C", 0.0, 0.8333, 0.1233], ["C", 0.0, 0.3333, 0.1233], ["Si", 0.1667, 0.6667, 0.1644], ["Si", 0.3333, 0.0, 0.1644], ["Si", 0.1667, 0.1667, 0.1644], ["Si", 0.3333, 0.5, 0.1644], ["Si", 0.5, 0.8333, 0.1644], ["Si", 0.5, 0.3333, 0.1644], ["Si", 0.6667, 0.6667, 0.1644], ["Si", 0.8333, 0.0, 0.1644], ["Si", 0.6667, 0.1667, 0.1644], ["Si", 0.8333, 0.5, 0.1644], ["Si", 0.0, 0.8333, 0.1644], ["Si", 0.0, 0.3333, 0.1644], ["C", 1.0, 0.5, 0.178], ["C", 0.1667, 0.8333, 0.178], ["C", 0.0, 0.0, 0.178], ["C", 0.1667, 0.3333, 0.178], ["C", 0.3333, 0.6667, 0.178], ["C", 0.3333, 0.1667, 0.178], ["C", 0.5, 0.5, 0.178], ["C", 0.6667, 0.8333, 0.178], ["C", 0.5, 1.0, 0.178], ["C", 0.6667, 0.3333, 0.178], ["C", 0.8333, 0.6667, 0.178], ["C", 0.8333, 0.1667, 0.178], ["Si", 1.0, 0.5, 0.2192], ["Si", 0.1667, 0.8333, 0.2192], ["Si", 0.0, 0.0, 0.2192], ["Si", 0.1667, 0.3333, 0.2192], ["Si", 0.3333, 0.6667, 0.2192], ["Si", 0.3333, 0.1667, 0.2192], ["Si", 0.5, 0.5, 0.2192], ["Si", 0.6667, 0.8333, 0.2192], ["Si", 0.5, 1.0, 0.2192], ["Si", 0.6667, 0.3333, 0.2192], ["Si", 0.8333, 0.6667, 0.2192], ["Si", 0.8333, 0.1667, 0.2192], ["C", 0.1667, 0.6667, 0.2329], ["C", 0.3333, 0.0, 0.2329], ["C", 0.1667, 0.1667, 0.2329], ["C", 0.3333, 0.5, 0.2329], ["C", 0.5, 0.8333, 0.2329], ["C", 0.5, 0.3333, 0.2329], ["C", 0.6667, 0.6667, 0.2329], ["C", 0.8333, 0.0, 0.2329], ["C", 0.6667, 0.1667, 0.2329], ["C", 0.8333, 0.5, 0.2329], ["C", 0.0, 0.8333, 0.2329], ["C", 0.0, 0.3333, 0.2329], ["H", 0.1667, 0.6667, 0.2562], ["H", 0.3333, 0.0, 0.2562], ["H", 0.1667, 0.1667, 0.2562], ["H", 0.3333, 0.5, 0.2562], ["H", 0.5, 0.8333, 0.2562], ["H", 0.5, 0.3333, 0.2562], ["H", 0.6667, 0.6667, 0.2562], ["H", 0.8333, 0.0, 0.2562], ["H", 0.6667, 0.1667, 0.2562], ["H", 0.8333, 0.5, 0.2562], ["H", 0.0, 0.8333, 0.2562], ["H", 0.0, 0.3333, 0.2562], ["Ga", 0.2387, 0.7834, 0.7026], ["Ga", 0.0048, 0.8803, 0.7146], ["B", 0.0188, 0.0737, 0.9377], ["O", 0.2972, 0.3959, 0.9118], ["N", 0.5573, 0.9383, 0.8022], ["O", 0.6581, 0.8844, 0.7573], ["O", 0.86, 0.5941, 0.8579], ["O", 0.3488, 0.7473, 0.829], ["O", 0.311, 0.8464, 0.7847], ["O", 0.5847, 0.8935, 0.9217], ["N", 0.9451, 0.1403, 0.9242], ["N", 0.1858, 0.3957, 0.7359], ["N", 0.8013, 0.3917, 0.7145], ["B", 0.7545, 0.8237, 0.7477], ["B", 0.889, 0.1404, 0.8123], ["B", 0.249, 0.549, 0.7383], ["Ga", 0.1362, 0.8036, 0.7701], ["O", 0.6466, 0.9067, 0.8621], ["O", 0.2197, 0.1883, 0.7217], ["O", 0.8832, 0.2114, 0.7108], ["Ga", 0.494, 0.7922, 0.8881], ["O", 0.987, 0.6201, 0.7706], ["Ga", 0.5188, 0.3795, 0.7562], ["Ga", 0.2429, 0.7309, 0.9352], ["Ga", 0.2617, 0.0242, 0.9391], ["O", 0.816, 0.6629, 0.9645], ["O", 0.4611, 0.62, 0.8694], ["O", 0.6644, 0.1802, 0.6879], ["B", 0.2234, 0.0555, 0.8043], ["O", 0.446, 0.0156, 0.854], ["O", 0.115, 0.0552, 0.9195], ["O", 0.4985, 0.2196, 0.7347], ["O", 0.0584, 0.3933, 0.8416], ["O", 0.0968, 0.6966, 0.6753], ["B", 0.0963, 0.6889, 0.6464], ["Ga", 0.4866, 0.8179, 0.6509], ["Ga", 0.6757, 0.168, 0.6483], ["Ga", 0.5161, 0.766, 0.7247], ["O", 0.0644, 0.162, 0.8779], ["O", 0.0373, 0.2199, 0.807], ["O", 0.845, 0.5081, 0.9216], ["B", 0.142, 0.1037, 0.8893], ["N", 0.02, 0.5134, 0.9608], ["O", 0.6541, 0.8427, 0.9665], ["O", 0.4244, 0.0986, 0.9168], ["O", 0.8288, 0.1633, 0.6324], ["B", 0.7827, 0.2567, 0.8945], ["O", 0.6796, 0.7466, 0.7215], ["O", 0.3381, 0.1512, 0.8163], ["O", 0.6875, 0.2862, 0.8823], ["O", 0.8633, 0.6837, 0.7181], ["B", 0.7815, 0.6947, 0.6586], ["Ga", 0.7334, 0.8318, 0.8361], ["O", 0.1742, 0.8291, 0.6316], ["N", 0.6, 0.6758, 0.8141], ["O", 0.343, 0.9854, 0.6884], ["N", 0.8126, 0.9901, 0.8013], ["O", 0.4672, 0.3008, 0.6756], ["O", 0.8956, 0.8345, 0.8489], ["N", 0.3461, 0.1771, 0.6324], ["O", 0.335, 0.1726, 0.9656], ["O", 0.6881, 0.6018, 0.6789], ["Ga", 0.4149, 0.6039, 0.8284], ["O", 0.8101, 0.6556, 0.6325], ["O", 0.3324, 0.3226, 0.764], ["N", 0.3025, 0.752, 0.8967], ["O", 0.335, 0.6499, 0.9618], ["O", 0.0165, 0.5667, 0.6304], ["Ga", 0.342, 0.0197, 0.6499], ["Ga", 0.2619, 0.8064, 0.8604], ["Ga", 0.9051, 0.55, 0.7366], ["Ga", 0.0574, 0.3769, 0.7066], ["O", 0.2386, 0.0844, 0.876], ["O", 0.767, 0.7396, 0.7726], ["B", 0.1267, 0.3533, 0.8211], ["Ga", 0.403, 0.1627, 0.8547], ["Ga", 0.326, 0.4673, 0.9474], ["O", 0.5022, 0.3609, 0.8613], ["O", 0.5377, 0.9932, 0.9644], ["N", 0.1976, 0.8463, 0.9585], ["B", 0.7092, 0.6287, 0.7096], ["O", 0.8293, 0.1637, 0.9677], ["N", 0.1737, 0.8808, 0.7317], ["O", 0.3304, 0.6719, 0.6321], ["O", 0.0104, 0.0063, 0.6321], ["O", 0.096, 0.7966, 0.8504], ["O", 0.382, 0.6429, 0.7495], ["B", 0.9847, 0.9582, 0.6597], ["N", 0.8151, 0.1904, 0.8309], ["O", 0.6513, 0.3316, 0.9637], ["B", 0.8488, 0.1705, 0.9393], ["Ga", 0.9401, 0.9414, 0.7828], ["N", 0.1095, 0.9495, 0.7911], ["B", 0.4382, 0.3142, 0.6471], ["B", 0.1376, 0.3477, 0.6578], ["O", 0.7544, 0.2043, 0.9239], ["B", 0.9314, 0.5119, 0.941], ["N", 0.0772, 0.022, 0.6845], ["B", 0.1586, 0.1666, 0.6931], ["B", 0.2474, 0.3076, 0.7414], ["B", 0.9484, 0.7403, 0.8525], ["B", 0.9233, 0.2905, 0.8504], ["O", 0.6714, 0.3225, 0.6316], ["Ga", 0.3244, 0.0731, 0.7223], ["O", 0.904, 0.9361, 0.7427], ["O", 0.62, 0.52, 0.9064], ["O", 0.5043, 0.5018, 0.9644], ["Ga", 0.6138, 0.3435, 0.7004], ["O", 0.6091, 0.4951, 0.7238], ["O", 0.0759, 0.4205, 0.6683], ["Ga", 0.7012, 0.4625, 0.8754], ["N", 0.499, 0.9947, 0.6354], ["Ga", 0.6797, 0.5168, 0.9431], ["Ga", 0.6203, 0.0382, 0.838], ["Ga", 0.4423, 0.4581, 0.8866], ["B", 0.6667, 0.9351, 0.786], ["B", 0.4012, 0.843, 0.8035], ["O", 0.169, 0.3321, 0.9663], ["O", 0.6219, 0.4887, 0.7866], ["O", 0.4799, 0.4466, 0.6329], ["B", 0.5901, 0.9009, 0.9501], ["O", 0.6431, 0.8189, 0.6336], ["N", 0.9051, 0.2631, 0.8819], ["B", 0.975, 0.191, 0.8943], ["O", 0.8648, 0.8333, 0.6688], ["O", 0.9991, 0.015, 0.9644], ["O", 0.1659, 0.5988, 0.7234], ["O", 0.4358, 0.7909, 0.6919], ["O", 0.2694, 0.4301, 0.8171], ["Ga", 0.5731, 0.164, 0.9402], ["B", 0.7887, 0.2574, 0.7054], ["O", 0.1672, 0.3326, 0.6303], ["O", 0.1842, 0.2871, 0.6794], ["B", 0.6561, 0.627, 0.7912]]}, "definitions": "The barrier for holes is the channel's valence edge less the insulator's, and that for electrons is the insulator's conduction edge less the channel's. By our own rule, the glass's valence edge passes over one filled level for every 20 anions, which in oxides usually puts it 0.2 to 0.7 eV under the highest, and with nitrogen can put it further. Its conduction edge passes over up to as many empty levels that are spread over fewer than ten atoms.", "run_times": ["r²SCAN and HSE06 on the channel's crystal (8 atoms): 8 s on 16 vCPUs (Intel Xeon).", "melt, quench and vibrations of the glass with PET-MAD, 6 runs (132 atoms): 2,709 to 4,520 s each on 4 vCPUs (AMD EPYC).", "r²SCAN relaxation of the glass in the DFT code, 6 runs (132 atoms): 322 to 1,411 s each on 16 vCPUs (Intel Xeon).", "levels of the glass in the DFT code, once with HSE06 and twice with dielectric-dependent PBE0, 6 runs (132 atoms): 458 to 920 s each on 16 vCPUs (Intel Xeon).", "melt and quench of the insulator on the channel with PET-MAD, 10 runs (302 atoms): 1,261 to 3,010 s each on 16 vCPUs (AMD EPYC, Intel Xeon).", "r²SCAN relaxation of the stack in the DFT code, 10 runs (398 atoms): 265 to 809 s each on 16 vCPUs (Intel Xeon)."]}